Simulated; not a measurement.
{"formula": "BaMnO4", "space_group": "P2_12_12_1", "property": "refractive index and optical absorption", "method": {"name": "r²SCAN+U by independent particles, moved to HSE06's gap, without excitons, local fields, phonons or spin–orbit coupling", "program": "dft", "known_error": "We have no test on magnets, and in our tests on 54 other crystals with direct gaps over 1.2 eV, it missed the refractive index measured below the gap by 3% on average."}, "notes": ["HSE06 can hold up moments and open a false gap in a compound that is really a metal, as many with one d electron or a mixed valence are.", "The onsets share the error of HSE06's gap. In our tests on 44 magnetic insulators of 3d metals, HSE06 missed the measured gap, mostly an edge of absorption, by 0.7 eV on average, and was usually too wide.", "Coordinates of k are in the reciprocal axes of the conventional cell.", "The remaining notes are on the crystal's structure and ground state.", "In our tests on oxides, the gap in r²SCAN with a U missed measured ones by 0.5 eV on average, and was about as often too wide as too narrow.", "r²SCAN+U can choose the wrong magnetic order, or give one to a crystal that really has none.", "With a U, an order of the d orbitals can distort a crystal far more than it really does."], "caution": "Some of these results are doubtful; see the notes after them.", "structure": {"cell": {"a": 5.485, "b": 7.324, "c": 9.106}, "sites": [["Ba", "4a", 0.248, 0.0969, 0.183], ["Mn", "4a", 0.2477, 0.4424, 0.5574], ["O", "4a", 0.0079, 0.4299, 0.0803], ["O", "4a", 0.0078, 0.5729, 0.5856], ["O", "4a", 0.2428, 0.372, 0.3882], ["O", "4a", 0.2472, 0.2823, 0.6814]], "relaxed_in": "r²SCAN+U (U = 1.7 eV on Mn)", "starting_structure": "a calculated one from the Materials Project"}, "values": {"refractive_index_at_long_wavelengths": 2.19, "electronic_permittivity": 4.79, "refractive_index_at_589_nm": 1.73, "refractive_index_at_589_nm_by_polarisation": {"along a": 1.98, "along b": 1.37, "along c": 1.8}, "birefringence_at_long_wavelengths": 0.047, "birefringence_at_589_nm": 0.613, "abbe_number": null, "onset_of_direct_absorption_at_1_per_μm_eV": 1.89, "onset_above_band_gap_eV": 0.05, "onset_of_direct_absorption_at_10_per_μm_eV": 1.91, "direct_absorption_at_589_nm_per_μm": 24, "efficiency_of_an_ideal_solar_cell_0.5_μm_thick_by_direct_absorption_percent": 17.2}, "ground_state": {"method": "r²SCAN+U", "program": "dft", "energy_above_hull_meV_per_atom": 69, "magnetic_order": "ferromagnetic"}, "notes_on_the_results": {"notes": ["Every transition is moved up by 1.45 eV, which makes the least direct gap 1.89 eV, as in HSE06. The band gap in HSE06 is 1.84 eV, and without phonons nothing is absorbed between the two.", "The transition across r²SCAN+U's least direct gap, at a point near k = (0.39, 0.26, 0), is weak: its Kane energy 2|p|²/m is 0.02 eV, as a mean over polarisations (0.01 along a, 0.04 along b and 0.01 along c). That is summed over the 2 transitions within about 0.03 eV of the lowest. No transition at that point up to 3.0 eV higher has a mean Kane energy of 1 eV. But absorption is strong just above that gap, so the transition across the least direct gap doesn't describe the edge.", "Up to 9 eV, the mean ε₂, smoothed by 0.1 eV, has 5 peaks, of which the lowest in energy and the most prominent are 4.7 at 2.0 eV, 2.8 at 3.9 eV, 2.1 at 4.6 eV and 5.0 at 7.8 eV.", "Light of 589 nm lies above the direct gap, so the index there is the real part of a complex one, which we haven't tested and which can change fast with the wavelength. The mean index doesn't rise from 656 nm to 486, where it is 3.23 and 1.89, so it has no Abbe number.", "Sunlight (AM1.5G) offers 18.6 mA/cm² above the band gap of 1.84 eV, of which a film 500 nm thick on a mirror, with no reflection at its front, absorbs 12.3 by direct transitions. With only the radiative loss of a perfect absorber with that gap, a film's efficiency would be 17.2%. That is as uncertain as the absorption near the edge.", "The shift exceeds the gap that it corrects, so the strength of the absorption near the edge is uncertain. Where that absorption is strong, the index is uncertain too, even at long wavelengths. In a magnet one shift for all transitions is crude, and those within an ion's own shell, which colour many such crystals, are missing.", "The remaining notes are on the crystal's structure and ground state.", "The crystal's relaxation began in space group Pnma with 24 atoms in the primitive cell, and didn't keep that symmetry."]}, "run_times": {"this_property": ["HSE06 single point with band energies (24 atoms, 24 k-points, bands at 6 k-points, spin-polarised): 2.0 min on 16 vCPUs (AMD EPYC).", "r²SCAN+U single point with independent-particle optics (24 atoms, 120 k-points, 217 bands, k·p interpolation between the k-points, spin-polarised): 2.5 min on 16 vCPUs (AMD EPYC).", "r²SCAN+U single point with independent-particle optics (24 atoms, 120 k-points, 1 k-point for the optics, 69 empty bands, spin-polarised): 2.5 min on 16 vCPUs (AMD EPYC).", "Together these used 1.9 vCPU-hours."]}}